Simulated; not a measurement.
{"formula": "SnGe3Se4", "space_group": "Pm", "property": "spin–orbit splittings at the band edges", "method": {"name": "r²SCAN with spin–orbit coupling", "program": "dft", "known_error": "In our tests on 11 semiconductors with no atom heavier than tellurium, r²SCAN's split-off energies were typically 5% under the measured ones (in Carrier and Wei, arXiv:cond-mat/0403409), while its gaps are usually too narrow, and its spin splittings have had only one test against measurement (Sakano et al., arXiv:1205.3005)."}, "notes": ["The bands, and so the gap, were made self-consistent with spin–orbit coupling, with no atom moved.", "Coordinates of k are in the reciprocal axes of the conventional cell."], "caution": "The crystal's structure or ground state is in some doubt; see the notes after the results.", "values": {"r²SCAN_gap_without_the_coupling_eV": 1.0, "r²SCAN_gap_with_the_coupling_eV": 0.96, "valence_top_at": "near k = (0.4, 0, −0.4)", "conduction_bottom_at": "near k = (0, 0.38, 0)", "valence_spin_splitting_meV": 18, "conduction_spin_splitting_meV": 45}, "structure": {"cell": {"a": 4.566, "b": 3.876, "c": 11.079, "beta": 90.21}, "sites": [["Sn", "1a", 0, 0, 0], ["Ge", "1a", 0.2715, 0, 0.5082], ["Ge", "1b", 0.5188, 0.5, 0.265], ["Ge", "1b", 0.7759, 0.5, 0.757], ["Se", "1a", 0.4085, 0, 0.7345], ["Se", "1a", 0.8878, 0, 0.2455], ["Se", "1b", 0.4122, 0.5, 0.0387], ["Se", "1b", 0.9045, 0.5, 0.5341]], "relaxed_in": "r²SCAN+rVV10", "starting_structure": "a calculated one from the Open Quantum Materials Database"}, "ground_state": {"method": "r²SCAN+rVV10", "program": "dft", "energy_above_hull_meV_per_atom": 30, "magnetic_order": "none"}, "notes_on_the_results": {"notes": ["Without the coupling, neither edge is a threefold level that lies clear of the other bands, so no split-off energy is given.", "Spins at the valence edge: the band's two branches lie 18 meV apart. The edge lies 0.148 Å⁻¹ from the zone-boundary point k = (0.5, 0, −0.5), where time reversal makes them meet, and 183 meV higher than the band there. That is more than the splitting, so the edge has been moved by something else, and no linear coefficient describes it. Close to that point the band's branches part by 2αk, with α of 0.26 eV Å roughly along [1 0 0], 0.09 along [0 1 0], and next to nothing at right angles to both, which doesn't count as the edge's.", "Spins at the conduction edge: the band's two branches lie 45 meV apart, with their spins roughly along [3 0 1]. The edge is a valley away from the k-points at which time reversal makes them meet, so it has no linear coefficient. Of such points the band comes nearest to the edge at Γ, 36 meV higher, near which its branches part by 2αk, with α of 0.16 eV Å along [1 0 1] and next to nothing across it.", "The remaining notes are on the crystal's structure and ground state.", "At its size, the gap in r²SCAN+rVV10 is typically 20 to 40% too narrow, by our tests, and can be under half the real one."]}, "run_times": {"this_property": ["r²SCAN single point, 2 runs (8 atoms): 9 s (50 k-points) and 14 s (196 k-points) on 4 vCPUs (AMD EPYC).", "r²SCAN single point with band energies, 3 runs (8 atoms, 50 k-points): from 16 s (bands at 27 k-points) to 32 s (bands at 117 k-points) on 4 vCPUs (AMD EPYC), summing to 72 s.", "r²SCAN+SOC single point with band energies (8 atoms, 50 k-points, with a search for the band edges over many further k-points): 36 s on 16 vCPUs (AMD EPYC).", "Together these used 16 vCPU-minutes."]}}